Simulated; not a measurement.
{"formula": "Na8Ga2O7", "space_group": "P2_1/c", "property": "point defect", "of": {"defect": "Na vacancy", "site": ["Na", "4e", 0.1596, 0.5039, 0.4828]}, "method": {"name": "r²SCAN supercell at one k-point, searched from several starting structures in PBEsol, corrected for its size, and set against HSE06's band edges", "program": "VASP 6.6.1, with our DFT code for the band edges and the permittivity, and pydefect 0.10.1 for the correction", "known_error": "This sort of defect wasn't checked systematically, but donors' levels deeper than 0.1 eV were 0.4 eV from measured ones on average, and anion vacancies' 0.6 eV, and localised holes were up to 0.8 eV too deep; formation energies were 0.5 eV off for Schottky and Frenkel pairs, nearly all in halides, and a like calculation of neutral oxygen vacancies was 0.8 eV off."}, "notes": ["The remaining notes are on the crystal's structure and ground state.", "The gap in r²SCAN is typically 20 to 30% too narrow, by our tests."], "caution": "Some of these results are doubtful; see the notes after them.", "structure": {"cell": {"a": 8.611, "b": 10.914, "c": 9.969, "beta": 107.69}, "sites": [["Na", "4e", -0.0002, 0.2321, 0.1277], ["Na", "4e", 0.0687, 0.0281, 0.6434], ["Na", "4e", 0.1596, 0.5039, 0.4828], ["Na", "4e", 0.2132, 0.2502, 0.9294], ["Na", "4e", 0.2435, 0.5539, 0.7904], ["Na", "4e", 0.3824, 0.026, 0.5781], ["Na", "4e", 0.3946, 0.7402, 0.4679], ["Na", "4e", 0.4139, 0.0381, 0.8566], ["Ga", "4e", 0.1927, 0.7158, 0.154], ["Ga", "4e", 0.4068, 0.2026, 0.226], ["O", "4e", 0.0446, 0.6526, 0.6073], ["O", "4e", 0.1729, 0.616, 0.9976], ["O", "4e", 0.1784, 0.6184, 0.3013], ["O", "4e", 0.2503, 0.1757, 0.6834], ["O", "4e", 0.3979, 0.1115, 0.379], ["O", "4e", 0.394, 0.1106, 0.0675], ["O", "4e", 0.3971, 0.7021, 0.7175]], "relaxed_in": "r²SCAN", "starting_structure": "a measured one from the Crystallography Open Database"}, "values": {"host_band_gap_eV": 3.98, "stable_charges": [0, -1], "further_charges_may_be_stable": true, "transition_levels": [{"charges": "0/-1", "above_valence_band_eV": 1.64, "below_conduction_band_eV": 2.34, "kind": "hole localised at the defect"}], "formation_energy_with_fermi_level_at_valence_band_top_eV": {"+1": 1.71, "0": 0.92, "-1": 2.57}, "formation_energy_with_fermi_level_in_mid_gap_eV": 0.58, "growth_for_these_energies": {"favours_the_defect": "most", "chemical_potentials_from_elements_at_0_K_eV": {"Na": -1.7}, "in_equilibrium_with": ["O₂ gas at 1000 K and 1 bar", "solid NaGaO₂ from the Materials Project"]}, "opposite_growth": {"chemical_potentials_from_elements_at_0_K_eV": {"Na": 0.0}, "in_equilibrium_with": ["elemental Na"], "adds_to_formation_energy_eV": 1.7}, "unpaired_electrons": {"0": 1, "-1": 0}, "capture_of_a_carrier": {"charge_before": 0, "captures": "electron", "zero_phonon_line_eV": 2.34, "relaxation_energy_eV": 1.17, "mean_phonon_energy_meV": 48, "huang_rhys_factor": 24.7, "classical_barrier_to_nonradiative_capture_eV": 0.29, "emission_peak_if_radiative_eV": 1.16, "emission_width_at_300_K_eV": 0.65}}, "ground_state": {"method": "r²SCAN", "program": "our DFT code", "energy_above_hull_meV_per_atom": 0, "magnetic_order": "none"}, "notes_on_the_results": {"notes": ["Charges from +3 to −1 were calculated, in a supercell of 68 atoms whose images lie 8.6 Å apart. There, at one mean-value k-point, away from Γ, VASP relaxed 21 defect structures with PBEsol, and then, with r²SCAN, the best at each charge that the defect held. A relaxation stops, often at its first step in the second functional, once it is predicted to gain under 4 meV more in the first or 8 meV in the second, and that gain is counted. One that runs out of steps may have up to 50 meV left. The size correction (after Kumagai and Oba) uses a static permittivity of 7.4 to 9.9 by axis. Of three sites it is on the one that is lowest at a charge of −1, by 0.35 and 0.42 eV in PBEsol. Its other charges were started only there, and on another site its levels may differ. Of the eight sites that Na has, only three were calculated.", "Aligned by the mean electrostatic potential, HSE06's valence-band top lies 0.76 eV below r²SCAN's, and its conduction-band bottom 0.22 eV above r²SCAN's, whose gap is 3.00 eV with the supercell's settings. Unless it is said below, a deep level stays put while those edges move, so its depth changes by that edge's shift.", "At the level (0/−1) the hole is localised on a pair of O that were 2.97 Å apart. Its energy is taken from the orbital that it empties, in the distorted cell with that orbital filled, since r²SCAN would spread it out, and moves with the valence-band top from r²SCAN to HSE06. It isn't known whether the defect can turn positive, since no starting structure put a second hole into the first one's distortion.", "At a charge of −1, one Na atom nearby moves 1.2 Å, to lie between two empty sites, and then has 4 O at 2.26 to 2.39 Å. At a charge of 0 the defect has the localised hole. It is shared by two O, which close from 2.97 to 2.63 Å and hold 50% and 42% of its orbital.", "At a charge of +1 it or the atoms near it can rearrange, but the best such structure that was found misses being stable by 0.78 eV where it comes nearest: one Na atom nearby moves 1.6 Å, to lie between two empty sites, and then has 5 O at 2.24 to 2.54 Å, while one other Na atom moves 1.0 Å towards the site, and two O have formed a bond of 1.56 Å.", "At a charge of 0 the defect can capture an electron from the conduction-band bottom, which frees 2.34 eV. The atoms then move, by 2.7 amu^½ Å in mass-weighted distance, and give 1.17 eV to phonons, so the emission peaks at 1.16 eV. Of that relaxation, 0.44 eV is the correction for the cell's size, mostly for the ions' polarisation beyond it. The motion and its forces are only those within the cell. By the forces that set off that motion, the phonons' mean energy is 48 meV, and so the Huang–Rhys factor is 25. That makes the band 0.56 eV wide at half its height in the cold, and 0.65 eV at 300 K. The two states' parabolas cross 0.29 eV up, which is the classical barrier to capture without light. Any error in HSE06's gap passes into these energies. Stiff modes rule the phonons' mean energy, so the Huang–Rhys factor is a lower bound. In our tests in GaN, this method's emission peaks were 0.15 to 0.9 eV too low.", "With the Fermi level at the valence-band top, Ga on Na's site and a distant vacancy of Ga together cost 1.1 eV less, so there this vacancy may turn into such a pair. By this method a hole also traps itself in the perfect crystal, by 0.78 eV, so no more than the rest of its depth binds it to the defect.", "O₂ is taken as no richer than at 1000 K and 1 bar, and all else is at 0 K. With the Fermi level less than 1.41 eV below the conduction-band bottom its energy is below zero, so it would form until it had pushed the Fermi level back.", "Only the nearest neighbours are listed, so longer bonds may be left out. HSE06 often makes so wide a gap too narrow, by a few tenths of an eV or, in the widest, by over 2 eV, so levels may lie further from one edge or both than is given, and one just inside the true gap may be missed. The edges' error also passes into the formation energies of charged states, and of those with a shallow or localised carrier."]}, "run_times": {"this_property": ["Our DFT code, r²SCAN single point (68 atoms, 12 k-points): 8 s on 16 vCPUs (AMD EPYC).", "Our DFT code, HSE06 single point with band energies (68 atoms, 12 k-points, bands at 1 k-point): 4.1 min on 32 vCPUs (AMD EPYC).", "Our DFT code, r²SCAN single point with band energies (68 atoms, 24 k-points, bands at 4 k-points): 17 s on 16 vCPUs (AMD EPYC).", "Our DFT code, r²SCAN DFPT Γ-point phonons, permittivity and Born charges with their ground state (68 atoms, 12 k-points, further k-points of its own for the field's response): 6.3 min on 16 vCPUs (AMD EPYC).", "pydefect, finite-size charge corrections, 27 runs: 1 to 4 s each on 4 vCPUs, summing to 61 s.", "Its runs, timed or not, include those on the perfect crystal, and any on an element, but not those behind its hull of competing phases."]}}